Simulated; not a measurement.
{"formula": "Rh3Zn2Sn", "space_group": "P-3m1", "property": "phonon-limited electrical resistivity", "method": {"name": "Harmonic phonons and their coupling to the electrons by linear response in PBEsol, with spin–orbit coupling, and then the Boltzmann equation, whose result our own script scales to the converged plasma energy", "program": "dft", "known_error": "In our tests on 16 heavy metals it gave 0.6 to 1.3 times the measured resistivities, and typically 0.85 times."}, "notes": ["The mesh of phonons stands for a supercell 13 Å wide. The electrons' smearing of 0.4 eV, with which the phonons were calculated, can hide a weak charge-density wave. For the sums over the Fermi surface, the phonons and their coupling were interpolated onto a much denser mesh.", "The resistivity that is given without an axis is the inverse of the conductivity's mean over directions, the mean free path is a mean too, and the plasma energy a root mean square.", "The wire is a square one along the best of three directions at right angles, whose walls scatter every electron diffusely. Wires in other directions may differ: in our two tests on cubic metals, they gave up to 7% more in NiAl, and about twice as much in ReO₃.", "In our tests on 19 superconductors, which were without spin–orbit coupling, λ in PBEsol missed the value inferred from experiment by a factor of 1.4 on average.", "It's in PBEsol since we don't run r²SCAN's linear response with spin–orbit coupling."], "caution": "Some of these results are doubtful; see the notes after them.", "values": {"resistivity_300K_microohm_cm": 4.8, "resistivity_by_axis_300K_microohm_cm": {"a": 4.4, "c": 6.0}, "resistivity_rise_300K_percent_per_K": 0.36, "resistivity_77K_microohm_cm": 0.8, "resistivity_of_8nm_wire_along_best_of_three_axes_300K_microohm_cm": 22, "current_weighted_mean_free_path_300K_nm": 45, "drude_lifetime_300K_fs": 50, "electronic_thermal_conductivity_by_wiedemann_franz_300K_W_per_m_K": 150, "plasma_energy_eV": 4.5, "plasma_energy_by_axis_eV": {"a": 4.7, "c": 4.0}, "root_mean_square_fermi_speed_1e6_m_per_s": 0.64, "states_of_both_spins_at_fermi_level_per_eV_per_atom": 0.27, "electron_phonon_coupling_lambda": 0.07, "transport_electron_phonon_coupling": 0.09, "phonon_energy_below_which_half_of_the_transport_coupling_lies_meV": 15, "phonon_energy_below_which_half_of_the_resistivity_at_77K_lies_meV": 14}, "structure": {"cell": {"a": 4.328, "c": 5.324}, "sites": [["Rh", "1a", 0, 0, 0], ["Rh", "2d", "1/3", "2/3", 0.3332], ["Zn", "2d", "1/3", "2/3", 0.8494], ["Sn", "1b", 0, 0, 0.5]], "relaxed_in": "r²SCAN", "starting_structure": "a guess, made by putting other elements into another crystal's structure, and relaxing or resizing it with learned potentials"}, "ground_state": {"method": "r²SCAN", "program": "dft", "energy_above_hull_meV_per_atom": 0, "magnetic_order": "none"}, "notes_on_the_results": {"notes": ["The values aren't for the structure given, but for the one to which it relaxes again in PBEsol without spin–orbit coupling, where its volume is 1.2% smaller.", "The density of states is averaged over much less than 0.1 eV, and a mean over that range differs from it.", "In μΩ cm, the resistivity is 1207 times the transport coupling, λ_tr, over the square of the plasma energy in eV, times 0.96 for how fully 300 K excites the phonons, and times 0.91 for the rest: the current favours the states that scatter least, and the bands change within kT of the Fermi level. The rise with temperature and the value at 77 K are by Ziman's formula, which at 77 K lay 10 to 80% above the full Boltzmann equation in our tests.", "The mean free path isn't scaled to the converged plasma energy, and its convergence with the mesh for the Fermi surface wasn't checked. With an eighth of the points on the mesh for the Fermi surface, the resistivity comes out within 1%, and the wire's differs by under 1%. The density of states on the mesh for the Fermi surface is 4% above the converged one, so λ is probably about as much too high. The figure that is given for the states at the Fermi level is the converged one, and not the mesh's. The phonons' own mesh wasn't refined. At q = (0.5, 0, 0) and q = (0.5, 0, 0.5) in the reciprocal axes of the cell that is given, where a distortion would double the primitive cell, the phonons are merely interpolated, so an instability there could be missed."]}, "run_times": {"this_property": ["PBEsol single point, 2 runs (6 atoms): 6 s (135 k-points) and 13 s (1,152 k-points) on 4 vCPUs (Intel Xeon).", "PBEsol relaxation (6 atoms, 525 k-points, 5 steps): 12 s on 4 vCPUs (Intel Xeon).", "PBEsol+SOC DFPT electron–phonon coupling with its ground state, Boltzmann resistivity and Eliashberg equations (6 atoms, 486 k-points, 18-point q-mesh, 9,216-point fine k- and q-mesh): 2.0 h on 60 vCPUs (Intel Xeon).", "Together these used 121 vCPU-hours."]}}